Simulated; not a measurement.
{"formula": "HfZrBiP", "space_group": "P-3m1", "property": "orbital make-up of the electronic states", "method": {"name": "r²SCAN, with Löwdin's projections of the states", "program": "our DFT code", "known_error": "In our tests on 61 crystals, our DFT code and VASP agreed within 0.05 eV on a centre and 1 point on a share nine times in ten, but another choice of orbitals often changes a share by 10 to 60% of itself, and typically moves a centre by 0.1 eV, or by 0.3 for an early metal's d and 0.7 for a metal's p."}, "notes": ["Our DFT code projects the states on free atoms' orbitals, made orthogonal by Löwdin's method, and our own script averages over energy, so counts and shares are approximate.", "A shell's centre is the mean energy of the middle 80% of its filled states, over all its element's atoms, and its marks are the means around their 10% and 90% points. Its count includes its share of the bonds, so a formally empty shell has one too.", "Energies are from the Fermi level, and states are counted down to −17 eV. A shell may have gaps between its marks, so its centre is a mean and needn't be a level. Weight in a distant band can pull a mark far out, and the centre too.", "Densities of states are of both spins, and are converged to about 5%, except beside narrow peaks and in dips. Those at the Fermi level are averaged over about 0.1 eV, so beside a steep edge they take in its tail.", "The rest of the states lies in shells that aren't named, such as most elements' outer s, or in no orbital, as between the atoms. Most metals' empty p shells aren't projected on, so their neighbours' counts and shares take in part of that weight.", "These states are calculated without spin–orbit coupling, which would split Bi 6p and Hf 5d."], "values": {"filled_shells": {"Hf 5d": {"electrons_per_atom": 3.2, "centre_eV": -2.83, "lower_mark_eV": null, "upper_mark_eV": -0.5}, "Zr 4d": {"electrons_per_atom": 3.2, "centre_eV": -2.58, "lower_mark_eV": null, "upper_mark_eV": -0.5}, "Bi 6s": {"electrons_per_atom": 1.6, "centre_eV": -11.19, "lower_mark_eV": -12.1, "upper_mark_eV": -9.4}, "Bi 6p": {"electrons_per_atom": 3.6, "centre_eV": -2.79, "lower_mark_eV": -5.0, "upper_mark_eV": -0.9}, "P 3p": {"electrons_per_atom": 3.7, "centre_eV": -4.27, "lower_mark_eV": -5.7, "upper_mark_eV": -2.9}}, "states_at_the_fermi_level_per_eV_per_atom": 0.25, "mean_states_per_eV_per_atom_in_ranges_from_the_fermi_level": {"−1.5 to 0 eV": 0.5, "−0.3 to 0 eV": 0.3, "0 to 0.3 eV": 0.2, "0 to 1.5 eV": 0.38}, "shares_at_the_fermi_level_percent": {"Hf 5d": 44, "Zr 4d": 43, "Bi 6p": 5, "P 3p": 2, "Bi 6s": 1, "the rest": 5}, "states_at_the_fermi_level_per_eV_per_atom_of_its_element": {"Hf 5d": 0.44, "Zr 4d": 0.42, "Bi 6s": 0.007, "Bi 6p": 0.049, "P 3p": 0.02}}, "structure": {"cell": {"a": 3.852, "c": 13.466}, "sites": [["Hf", "2d", "1/3", "2/3", 0.0969], ["Zr", "2d", "1/3", "2/3", 0.4004], ["Bi", "2d", "1/3", "2/3", 0.7528], ["P", "1a", 0, 0, 0], ["P", "1b", 0, 0, 0.5]], "relaxed_in": "r²SCAN", "starting_structure": "a calculated one from the Open Quantum Materials Database"}, "ground_state": {"method": "r²SCAN", "program": "our DFT code", "energy_above_hull_meV_per_atom": 0, "magnetic_order": "none"}, "notes_on_the_results": {"notes": ["Part of Hf 5d lies far down, among the s bands, which pull its lower mark down to −8.5 eV, so that isn't given as a value.", "Part of Zr 4d lies far down, among the s bands, which pull its lower mark down to −7.3 eV, so that isn't given as a value.", "Within 1.5 eV of the Fermi level the density of states, per eV and atom and averaged over about 0.1 eV, is highest (0.89) at −0.65 eV. It stays above half of that from −1.13 to −0.33 eV. Within 1.5 eV of the Fermi level it is lowest (0.19) at +0.15 eV."]}, "run_times": {"this_property": ["Our DFT code, r²SCAN single point with density of states (8 atoms, 363 k-points, 2,000-point k-mesh for the density of states): 18 s on 16 vCPUs (AMD EPYC)."]}}